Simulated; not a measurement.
{"formula": "MoNi2Pd6", "space_group": "C2/m", "property": "magnetic ground state among collinear orders", "method": {"name": "r²SCAN", "program": "dft", "known_error": "On metals of V to Ni other than oxides and halides in our tests, it told rightly whether a magnet has a net moment or is an antiferromagnet in 82 of 96, made strong magnets' net moments 14% too large on average, and gave moments to 13 of 22 that have no magnetic order. Its competing phases and elements may have used any of our builds. Put on one zero, their energies agreed within 0.13 meV per atom in nine of ten, but about one magnetic run in fifty ended in another state."}, "notes": ["The moments are spins alone, and a site's is that within a sphere whose radius is about 0.4 of its atom's shortest bond.", "A label such as Pd1 counts that element's sites, in the structure's order.", "Plain r²SCAN's moments in the antiferromagnetic metals that we tested were about right where the measured ones are large, but 1 to 2 μB too high where those are about 2 μB or less. Plain r²SCAN also gives moments, small or large, to many metals that have no magnetic order."], "caution": "Some of these results are doubtful; see the notes after them.", "values": {"magnetic_order": "antiferromagnetic", "kind_of_order_is_decided_in_this_method": false, "net_moment_μB_per_formula_unit": 0.0, "site_moments_μB": {"Ni": [0.54, -0.54], "Pd1": [0.04, -0.04], "Pd2": [0.08, -0.08]}, "list_of_orders": [{"order": "the ground state's order (spins opposed in all of the Ni–Ni pairs at 4.49 Å, all at 4.65 Å and none at 4.82 Å)", "energy_meV_per_magnetic_atom": -2.5}, {"order": "spins opposed in all of the Ni–Ni pairs at 4.49 Å, all at 4.65 Å and all at 4.82 Å", "energy_meV_per_magnetic_atom": -1.6}, {"order": "spins opposed in none of the Ni–Ni pairs at 4.49 Å, all at 4.65 Å and none at 4.82 Å", "energy_meV_per_magnetic_atom": -1.6}, {"order": "spins opposed in all of the Ni–Ni pairs at 4.49 Å, none at 4.65 Å and all at 4.82 Å", "energy_meV_per_magnetic_atom": 0.0}, {"order": "parallel spins", "energy_meV_per_magnetic_atom": 0}]}, "structure": {"cell": {"a": 11.745, "b": 2.725, "c": 8.129, "beta": 103.88}, "sites": [["Mo", "2a", 0, 0, 0], ["Ni", "4i", 0.3381, 0, 0.7869], ["Pd", "4i", 0.0072, 0, 0.3265], ["Pd", "4i", 0.3283, 0, 0.4364], ["Pd", "4i", 0.3337, 0, 0.1091]], "relaxed_in": "r²SCAN", "starting_structure": "a calculated one from the Alexandria database"}, "ground_state": {"method": "r²SCAN", "program": "dft", "energy_above_hull_meV_per_atom": 81}, "notes_on_the_results": {"notes": ["By their coarse meshes of k-points, the list's energies can be several meV off.", "The magnetic order is undecided, since the lowest states are too close to rank with confidence. One of them has a net moment of 1.1 μB per formula unit, and the values are for another. Spins are parallel out to 2.72 Å, and opposed in all of the Ni–Ni pairs at 4.49 Å and in all at 4.65 Å. The spins form (001) layers 3.4 to 4.5 Å apart, two up and two down.", "This is the lowest state found from 13 collinear starts. The list's distances and energies, per Ni, are from rougher runs with fewer k-points, on the structure relaxed from parallel spins. With the full k-points, and relaxed only where that promised a gain, this state lies 1.4 meV per Ni below parallel spins. Relaxing this order promised next to no gain, so its structure is the one to which the parallel start relaxed. The list leaves out further states, from +0.3 up."]}}